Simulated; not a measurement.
{"formula": "Ca2CeF8", "space_group": "C2/m", "property": "effective masses", "method": {"name": "r²SCAN without spin–orbit coupling or phonons, as the bare bands' conductivity masses, averaged over each edge's carriers at 300 K", "program": "The DFT code and BoltzTraP2 26.3.1"}, "notes": ["A carrier's mass is the harmonic mean over directions.", "The distance to the next band is the least at one k-point, among the states within 0.1 eV of the edge.", "Values are capped at 50 mₑ. A heavier mass is only rough, and the interpolation's noise can make it far too light.", "Coordinates of k are in the reciprocal axes of the conventional cell.", "The remaining notes are on the crystal's structure and ground state.", "The gap of a halide in r²SCAN is typically 25 to 35% too narrow, by our tests."], "caution": "Some of these results are doubtful; see the notes after them.", "values": {"electron_mass_mₑ": 16, "electron_masses_by_direction_mₑ": {"along b": 5.4, "across that direction": "over 50"}, "electron_density_of_states_mass_mₑ": 24, "effective_density_of_conduction_states_at_300_K_per_cm3": 2.9e+21, "conduction_bottom_at": "zone-boundary point k = (0.5, 0.5, 0)", "distance_to_the_next_conduction_band_eV": 0.04, "hole_mass_mₑ": 15, "hole_masses_by_direction_mₑ": {"at 26° from [101]": 8.6, "along b": 15, "at 23° from [10−1]": 50}, "hole_density_of_states_mass_mₑ": 22, "effective_density_of_valence_states_at_300_K_per_cm3": 2.5e+21, "valence_top_at": "zone-boundary point k = (1, 0, −0.5)", "distance_to_the_next_valence_band_eV": 0.0}, "structure": {"cell": {"a": 13.823, "b": 3.913, "c": 5.378, "beta": 108.65}, "sites": [["Ca", "4i", 0.3116, 0, 0.3098], ["Ce", "2a", 0, 0, 0], ["F", "4i", 0.091, 0, 0.4116], ["F", "4i", 0.1573, 0, 0.9489], ["F", "4i", 0.287, 0, 0.6965], ["F", "4i", 0.468, 0, 0.1962]], "relaxed_in": "r²SCAN", "starting_structure": "a calculated one from the Alexandria database"}, "ground_state": {"method": "r²SCAN", "program": "dft", "energy_above_hull_meV_per_atom": 28, "magnetic_order": "none"}, "notes_on_the_results": {"notes": ["Electrons, whose edge lies at the zone-boundary point k = (0.5, 0.5, 0): 5.39 mₑ along b and over 4800 across that direction, with a harmonic mean of 16.1. Their density-of-states mass, with all bands and valleys, is 24.0 mₑ. At the edge's own wavevector, the next band lies 0.11 eV higher. Among the states within 0.1 eV of the edge, that vertical distance falls to about 0.04 eV.", "The gap of these bands, 2.13 eV, is well under HSE06's with spin–orbit coupling, 3.79, so their edges may be other states than the real ones, or have other shapes.", "The conduction band may be cerium's 4f, which r²SCAN misplaces."], "on_the_method": {"known_error": "We have no test on bands as narrow as its electrons' and holes', whose masses depend strongly on the functional, and whose real carriers often hop as small polarons."}}, "run_times": {"this_property": ["r²SCAN single point with band energies, 2 runs (11 atoms, 72 k-points): 11 s (bands at 7 k-points) and 20 s (bands at 112 k-points) on 4 vCPUs (Intel Xeon).", "r²SCAN single point with band energies, 3 runs (11 atoms, 72 k-points): from 7 s (bands at 320 k-points) to 14 s (bands at 301 k-points) on 16 vCPUs (Intel Xeon), summing to 32 s.", "BoltzTraP2, band interpolation and Boltzmann transport (11 atoms, 11 bands, 380 irreducible k-points): 12 s on 4 vCPUs (AMD EPYC).", "Together these used 11 vCPU-minutes."]}}